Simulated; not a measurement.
{"formula": "PbSe", "space_group": "Fm-3m", "property": "a dopant's or impurity's charge states, levels and formation energy", "of": {"defect": "Cl on Se's site"}, "series": ["Guests on Se's site in PbSe (Fm-3m)", "Cl on Se's site in different crystals"], "results": {"r²SCAN+rVV10": {"method": {"name": "r²SCAN+rVV10 supercell at one k-point, searched from several starting structures in PBEsol, corrected for its size, and set against HSE06's band edges, with the energies of the states that are stable or nearly so from a larger supercell of 128 atoms at four k-points", "program": "VASP 6.6.1 for the supercells and the alignment of the band edges, and our DFT code for the host's permittivities, gap in HSE06 and competing phases, with our own scripts for the search, the relaxations and the size correction", "known_error": "As it's run here, 16 levels of single donors were 0.12 eV from measured ones on average, or 39% of their mean depth. It gave no value for 4 more, which may be the harder ones. For impurities of all sorts it missed our pass mark in Ge, since it lacked over a fifth of the levels and it often mistook the change from one guest to another: 29 levels were 24% of the gap off on average, and mostly too high. The tests of the method as it's run here weren't blind: the calculation, and our rules for which values count, were refined after results on those cases had been seen, though nothing was fitted to them. With earlier builds and no larger supercell, a blind test missed our pass mark on 20 donors, whose depths were 0.15 eV from measured ones on average (75% of the mean depth). Formation energies were checked only for 8 interstitial 3d metals in Si, and were 0.43 eV (16%) from measured ones on average, and mostly too low.", "formation_energies": "They are VASP's, all lowered by 0.02 eV, which is our DFT code's difference from it on single points at a charge of +1, each with its own elements. That is because VASP's PAW files here are lighter."}, "values": {"host_band_gap_in_HSE06_eV": 0.72, "stable_charges": [1, 0], "further_charges_may_be_stable": true, "transition_levels": [{"charges": "+1/0", "rests_on": "a hydrogen-like model with r²SCAN's band mass", "above_valence_band_eV": 0.72, "below_conduction_band_eV": 0.0, "kind": "shallow donor"}], "formation_energy_with_fermi_level_at_valence_band_top_eV": {"+1": -0.41, "0": 0.31}, "formation_energy_with_fermi_level_in_mid_gap_eV": -0.05, "growth_for_these_energies": {"favours_the_defect": "most", "chemical_potentials_from_elements_at_0_K_eV": {"Cl": -2.19, "Se": -1.33}, "in_equilibrium_with": ["elemental Pb", "solid PbCl₂ from the Materials Project"]}}, "bader_charges": {"method": "Bader's partition of r²SCAN+rVV10's density in our DFT code, on VASP's structures and spins, in units of e. They are usually much smaller than formal charges.", "by_the_cell's_charge": {"+1": {"guest": -0.73, "atom_that_it_replaces": -0.96, "nearest_neighbours": [{"element": "Pb", "count": 6, "mean_charge": 0.99, "in_the_perfect_crystal": 0.96}]}}}, "second_code": {"method": "Our DFT code repeated the stable states in r²SCAN+rVV10 as single points on VASP's structures and spins, with its own PAW files and its own energies of the elements. It then searched each for a lower electronic state, with the spin free and the atoms held. The structures, the band edges, any change in a larger supercell and any hydrogen-like estimate are taken from the first calculation, so those aren't checked.", "formation_energy_from_the_elements_in_mid_gap": {"VASP_eV": -0.88, "dft_eV": -0.91, "difference_as_percent": -2.6}, "search_by_charge": {"+1": "It found no state more than 0.05 eV lower."}}}, "HSE06": {"method": {"name": "HSE06 supercell at one k-point, with the atoms relaxed from where r²SCAN+rVV10 left them after a search in PBEsol, and corrected for its size, with r²SCAN+rVV10's changes of energy in a larger supercell of 128 atoms at four k-points", "program": "Our DFT code, after the semilocal runs in VASP 6.6.1, with our own scripts for the search, the relaxations and the size correction", "known_error": "As it's run here, 19 levels of single donors were 0.10 eV from measured ones on average, or 32% of their mean depth. It gave no value for 1 more, which may be the harder ones. For impurities of all sorts it missed our pass mark in Ge, since it lacked over a fifth of the levels and it often mistook the change from one guest to another: 30 levels were 24% of the gap off on average, and mostly too high. The tests of the method as it's run here weren't blind: the calculation, and our rules for which values count, were refined after results on those cases had been seen, though nothing was fitted to them. With an earlier build of VASP, no larger supercell and the atoms held, a blind test missed our pass mark on 20 donors, whose depths were 0.13 eV from measured ones on average (59% of the mean depth)."}, "values": {"host_band_gap_eV": 0.72, "stable_charges": [1, 0], "further_charges_may_be_stable": true, "transition_levels": [{"charges": "+1/0", "rests_on": "a hydrogen-like model with r²SCAN's band mass", "above_valence_band_eV": 0.72, "below_conduction_band_eV": 0.0, "kind": "shallow donor"}]}}, "DD-RSH-CAM": {"method": {"name": "DD-RSH-CAM supercell at one k-point, with the atoms relaxed from where r²SCAN+rVV10 left them after a search in PBEsol, and corrected for its size, with r²SCAN+rVV10's changes of energy in a larger supercell of 128 atoms at four k-points", "program": "Our DFT code, after the semilocal runs in VASP 6.6.1, with our own scripts for the search, the relaxations and the size correction", "known_error": "As it's run here, 20 levels of single donors were 0.15 eV from measured ones on average, or 50% of their mean depth, and mostly too deep. For impurities of all sorts it missed our pass mark in Ge, since it lacked over a fifth of the levels and it often mistook the change from one guest to another: 30 levels were 23% of the gap off on average, and mostly too high. The tests of the method as it's run here weren't blind: the calculation, and our rules for which values count, were refined after results on those cases had been seen, though nothing was fitted to them. With an earlier build of VASP, no larger supercell and the atoms held, a blind test missed our pass mark on 17 donors, whose depths were 0.19 eV from measured ones on average (79% of the mean depth)."}, "values": {"host_band_gap_eV": 0.54, "stable_charges": [1, 0], "further_charges_may_be_stable": true, "transition_levels": [{"charges": "+1/0", "rests_on": "a hydrogen-like model with r²SCAN's band mass", "above_valence_band_eV": 0.54, "below_conduction_band_eV": 0.0, "kind": "shallow donor"}]}}}, "agreement": "The functionals r²SCAN+rVV10, HSE06 and DD-RSH-CAM agree that this defect can turn positive (a donor level), and that it is stable at a charge of +1 and 0. A level counts here however deep it is, and needn't dope the crystal. Further charges may be stable in each. The one level that can be compared is (+1/0): r²SCAN+rVV10, HSE06 and DD-RSH-CAM make it shallow by the same hydrogen-like model, and differ by under 1% of the gap. These results aren't independent: the hybrids start from r²SCAN+rVV10's structures and spins, or from each other's, and try no other charge, and r²SCAN+rVV10 takes HSE06's band edges.", "formation_energy_from_the_elements_in_mid_gap": {"about": "The guest comes from its element at 0 K, and any atom that it replaces returns to its own, so no compound limits their chemical potentials. The Fermi level is in the middle of HSE06's gap, and each method has its own lowest charge there. The elements have r²SCAN's structures and magnetic orders in each method, but for weak moments and moves worth under 0.05 eV, and any change that r²SCAN found in a larger supercell is added in each. Unless it's noted otherwise, the r²SCAN and rev-vdW-DF2 values are VASP's, shifted by our DFT code's difference from it on single points in r²SCAN. The HSE06 value comes from the same code and supercells as its levels, with no dispersion forces. The rev-vdW-DF2 value comes from single points in VASP on r²SCAN's structures and spins, at each charge within 0.5 eV of the lowest in r²SCAN. HSE06's and rev-vdW-DF2's formation energies haven't been checked against measurements.", "r²SCAN+rVV10": {"program": "VASP, shifted towards our DFT code", "charge": 1, "energy_eV": -0.91}, "HSE06": {"program": "our DFT code", "charge": 1, "energy_eV": -0.72, "by_charge_with_fermi_level_at_valence_band_top_eV": {"+1": -1.08}}, "rev-vdW-DF2": {"program": "VASP, shifted towards our DFT code", "charge": 1, "energy_eV": -0.88}, "agreement": {"on_the_sign": "they agree", "spread_eV": 0.19, "spread_as_percent_of_the_mean_size": 23}}, "explaining_quantities": {"about": "These are for the first supercell, and the charges that came out stable, except those whose energy is only an estimate. Each functional relaxes from the last one's structure, and stops once it's predicted to gain under 8 meV more (16 in r²SCAN, after its first step), so distances may be a few hundredths of an Å off its own minimum, or still the last one's. One k-point can split bonds that should be equal, by as much as 6% for a soft centre in a narrow gap, and so a splitting of that size doesn't show a real distortion. A guest's move off its site may be false too. Orbitals are Kohn–Sham ones at the supercell's one k-point, which misses the band edges, and count from that functional's own valence-band top with no correction for the cell's charge, so they aren't transition levels. The nearest atoms needn't all be bonded.", "host_band_edges_on_r²SCAN+rVV10's_structure_with_the_mean_potentials_aligned": {"r²SCAN+rVV10": {"valence_band_top_eV": 0.0, "conduction_band_bottom_eV": 0.57}, "HSE06": {"valence_band_top_eV": -0.12, "conduction_band_bottom_eV": 0.6}}, "host_static_permittivity_in_r²SCAN_principal_values": [215.4, 215.4, 215.4], "r²SCAN+rVV10": {"moments_and_shares": "within VASP's atomic spheres", "nearest_atoms_of_the_replaced_atom_Å": {"Pb": [3.07, 3.07, 3.07, 3.07, 3.07, 3.07]}, "by_charge": {"+1": {"no_atom_moved_in_this_functional": true, "nearest_atoms_Å": {"Pb": [3.18, 3.18, 3.19, 3.19, 3.2, 3.2]}, "guest_off_its_site_Å": 0.01, "largest_move_of_a_host_atom_Å": 0.13, "the_cell's_moment_μB": 0, "highest_filled_orbital": {"eV": -0.37, "percent_on_the_guest": 0}, "lowest_empty_orbital": {"eV": 0.86, "percent_on_the_guest": 1}}}}, "HSE06": {"moments_and_shares": "Hirshfeld's and Voronoi's, in our DFT code", "nearest_atoms_of_the_replaced_atom_Å": {"Pb": [3.07, 3.07, 3.07, 3.07, 3.07, 3.07]}, "by_charge": {"+1": {"nearest_atoms_Å": {"Pb": [3.19, 3.19, 3.2, 3.2, 3.2, 3.2]}, "guest_off_its_site_Å": 0.01, "largest_move_of_a_host_atom_Å": 0.13, "the_cell's_moment_μB": 0, "highest_filled_orbital": {"eV": -0.42, "percent_on_the_guest": 0}, "lowest_empty_orbital": {"eV": 1.05, "percent_on_the_guest": 2}}}}, "DD-RSH-CAM": {"moments_and_shares": "Hirshfeld's and Voronoi's, in our DFT code", "nearest_atoms_of_the_replaced_atom_Å": {"Pb": [3.07, 3.07, 3.07, 3.07, 3.07, 3.07]}, "by_charge": {"+1": {"no_atom_moved_in_this_functional": true, "nearest_atoms_Å": {"Pb": [3.18, 3.18, 3.19, 3.19, 3.2, 3.2]}, "guest_off_its_site_Å": 0.01, "largest_move_of_a_host_atom_Å": 0.13, "the_cell's_moment_μB": 0, "highest_filled_orbital": {"eV": -0.45, "percent_on_the_guest": 0}, "lowest_empty_orbital": {"eV": 0.87, "percent_on_the_guest": 2}}}}}, "structure": {"host": {"relaxed_in": "r²SCAN+rVV10", "relaxed_by": "our DFT code", "cell": {"a": 6.141}, "sites": [["Pb", "4a", 0, 0, 0], ["Se", "4b", 0.5, 0.5, 0.5]], "starting_structure": "a measured one from the Crystallography Open Database"}, "defect_in_r²SCAN+rVV10": {"supercell_vectors_Å": [[9.211, 0.0, -9.211], [0.0, 9.211, -9.211], [9.211, 9.211, 0.0]], "the_16_nearest_atoms_from_the_guest_by_charge_Å": {"+1": [["Pb", 3.18, 0.01, 0.01], ["Pb", -0.02, 0.01, -3.18], ["Pb", -0.01, -3.19, 0.0], ["Pb", 0.0, 0.01, 3.19], ["Pb", -3.2, 0.0, -0.01], ["Pb", -0.01, 3.2, 0.01], ["Se", 3.05, 0.01, -3.05], ["Se", 3.06, -3.05, 0.01], ["Se", -0.01, -3.05, -3.06], ["Se", -3.06, 0.01, 3.06], ["Se", 0.0, -3.05, 3.07], ["Se", -3.07, -3.06, 0.0], ["Se", -0.01, 3.07, -3.05], ["Se", -3.06, 3.07, 0.0], ["Se", 3.06, 3.07, 0.01], ["Se", -3.07, 0.01, -3.07]]}}}, "notes": {"on all the methods": ["Charges from +1 to −1 were calculated, in a supercell of 54 atoms whose images lie 13.0 Å apart. There, at one mean-value k-point, away from Γ, VASP relaxed 13 defect structures with PBEsol, and then, with r²SCAN+rVV10, the best at each charge that the defect held. A relaxation stops, often at its first step in the second functional, once it is predicted to gain under 4 meV more in the first or 8 meV in the second (16 after its first step), and that gain is counted. One that runs out of steps may have up to 50 meV left. The size correction (after Kumagai and Oba) uses a static permittivity of over 200. Of the structures in PBEsol, 4 began from random distortions, at a charge of +1. Where PBEsol left other forms near the best there, the lowest few were relaxed in r²SCAN+rVV10 too. That stage found no clearly lower state that is counted.", "At a charge of −1 the extra electrons spread widely from each of the search's usual starting structures that settled in PBEsol, whose conduction band lies too low. So three distorted starting structures were relaxed again at a k-point where that band lies 0.86 eV higher. None gave a settled structure with those electrons localised in the gap. A DX centre isn't ruled out.", "Only the nearest neighbours are listed, so longer bonds may be left out.", "Every value leaves out spin–orbit coupling, which in r²SCAN+rVV10 narrows the host's gap by 0.54 eV (95%).", "The host was relaxed with its symmetry kept. On a coarser k-mesh that both codes took, VASP's gap with the supercell's PAW files differs from our DFT code's in HSE06 by +0.020 eV (+2.7%), and in DD-RSH-CAM by +0.061 eV (+11.4%). The conduction-band bottom is set by our DFT code's gap, so depths below it from VASP's cells would change by as much against VASP's own.", "DD-RSH-CAM's share of exact exchange comes from the electronic permittivity in r²SCAN, and wasn't made self-consistent. Fitted to the screening in the random-phase approximation on r²SCAN's bands, its inverse range is 1.19 Å⁻¹.", "Spin–orbit coupling closes the host's gap in r²SCAN, or nearly does, and may invert its bands, so that gap's change may understate how far the edges move.", "The search can still miss a lower structure. In 91 settled defects of a random sample, twelve further random starting structures at each charge that they held lowered the least energy at some Fermi level by over 0.1 eV in 11, in r²SCAN's first supercell. The median of those falls was 0.4 eV (17% of the gap), and the largest 1.9 eV. Counting unstable charges too, 27 of 424 states fell by over 0.1 eV. This record's values include no such further random structures.", "To scale any error here, 0.1 eV is 14% of this crystal's gap in HSE06. The tests and other runs of ours that the methods' notes cite mostly used earlier builds of the programs."], "on r²SCAN+rVV10": ["Aligned by the mean electrostatic potential, HSE06's valence-band top lies 0.12 eV below r²SCAN+rVV10's, and its conduction-band bottom 0.03 eV above r²SCAN+rVV10's, whose gap is 0.57 eV with the supercell's settings. Unless it is said below, a deep level stays put while those edges move, so its depth changes by that edge's shift.", "With r²SCAN+rVV10, VASP also relaxed the states that are stable or nearly so in a larger supercell, of 128 atoms whose images lie 17.4 Å apart, and corrected them likewise. That changed their energies by +0.02 eV at +1. In that cell they and the perfect crystal were last relaxed with four k-points in place of one, which by itself changed their energies by up to 0.01 eV. The results include those changes, while the structures are the first cell's. Any other charge takes the change of the nearest one that was repeated. Counting from the valence-band top, the first cell alone gave (+1/0) shallow, under 0.01 eV from the conduction-band bottom by a hydrogen-like model.", "The level (+1/0) is shallow: no deeper state of its electron was found by a search that began in PBEsol, and a hydrogen-like model with a calculated band mass of 0.17 free-electron masses binds it by under 0.01 eV.", "At a charge of +1, it has 6 Pb at 3.19 Å, where Se had 6 Pb at 3.07 Å.", "Cl₂ is taken as no richer than at 1000 K and 1 bar, and all else is at 0 K. With the Fermi level less than 0.41 eV above the valence-band top its energy is below zero, so it would form until it had pushed the Fermi level back.", "The chemical potentials rest on energies at 0 K in r²SCAN+rVV10, by our DFT code, of the elements, the host and any competing phases, each relaxed within its symmetry and searched for lower magnetic states in small cells. Those phases were picked from lists of known and predicted crystals by earlier calculations and learned potentials' estimates, so one may have been missed. Unmeasured cells that seem to be only the host with a little of the guest weren't counted."], "on HSE06": ["Our DFT code then relaxed the perfect cell and two of the defect's structures in HSE06, on the same lattice but without dispersion forces. The perfect cell's atoms hardly moved. The valence-band top is the perfect cell's highest level, moved by HSE06's step from its k-point to the true top, and the gap of 0.7 eV is HSE06's by our DFT code.", "At each structure's end our DFT code searched for a lower electronic state, with the net spin free. The atoms were held in that search, so it can miss a state that is lower only once they have moved. For the states that count it found none more than 0.03 eV lower.", "With r²SCAN+rVV10, VASP also relaxed the states that are stable or nearly so in a larger supercell, of 128 atoms whose images lie 17.4 Å apart, and corrected them likewise. That changed their energies by +0.02 eV at +1. In that cell they and the perfect crystal were last relaxed with four k-points in place of one, which by itself changed their energies by up to 0.01 eV. HSE06 wasn't run in that cell, and its energies at those charges are given the same changes. Any other charge takes the change of the nearest one that was repeated.", "As the Fermi level rises through the gap, the defect's charge goes from +1 to 0. (+1/0) is shallow: no deeper state of its electron was found, and a hydrogen-like model with a calculated band mass of 0.17 free-electron masses binds it by under 0.01 eV. No negative state was found to be stable in the gap.", "Counting from the valence-band top, the study from r²SCAN+rVV10's energies, in the same gap, has (+1/0) shallow, under 0.01 eV from the conduction-band bottom by a hydrogen-like model.", "At a charge of +1, it has 6 Pb at 3.20 Å, where Se had 6 Pb at 3.07 Å.", "In HSE06 some of the charge is in a band at a charge of 0, so that state is left out.", "The defect's own relaxation in HSE06 gained 0.00 eV at +1.", "These further numbers aren't settled. A state at a charge of 0 isn't counted, since some of the charge is in a band. If it is counted, then by HSE06's own states, at +1 and 0, (+1/0) lies 0.22 eV inside the conduction band. The energy of so spread an electron depends on the cell. At its one k-point, the perfect crystal's lowest empty level lies 0.36 eV above the conduction-band bottom, and the electron gains up to 0.08 eV by exchange with itself.", "A shallow level's depth isn't the hybrid's own, since the model takes the mass and permittivity that the study in r²SCAN used."], "on DD-RSH-CAM": ["Our DFT code then relaxed the perfect cell and two of the defect's structures in DD-RSH-CAM, on the same lattice but without dispersion forces. The perfect cell's atoms hardly moved. The valence-band top is the perfect cell's highest level, moved by DD-RSH-CAM's step from its k-point to the true top, and the gap of 0.5 eV is DD-RSH-CAM's by our DFT code. DD-RSH-CAM's share of exact exchange falls from 100% at short range to 6% at long range, which is the inverse of the crystal's electronic permittivity, and is half way between at 0.4 Å.", "At each structure's end our DFT code searched for a lower electronic state, with the net spin free. The atoms were held in that search, so it can miss a state that is lower only once they have moved. For the states that count it found none more than 0.03 eV lower.", "With r²SCAN+rVV10, VASP also relaxed the states that are stable or nearly so in a larger supercell, of 128 atoms whose images lie 17.4 Å apart, and corrected them likewise. That changed their energies by +0.02 eV at +1. In that cell they and the perfect crystal were last relaxed with four k-points in place of one, which by itself changed their energies by up to 0.01 eV. DD-RSH-CAM wasn't run in that cell, and its energies at those charges are given the same changes. Any other charge takes the change of the nearest one that was repeated.", "As the Fermi level rises through the gap, the defect's charge goes from +1 to 0. (+1/0) is shallow: no deeper state of its electron was found, and a hydrogen-like model with a calculated band mass of 0.17 free-electron masses binds it by under 0.01 eV. No negative state was found to be stable in the gap.", "Counting from the valence-band top, the study from r²SCAN+rVV10's energies, in HSE06's gap of 0.7 eV, has (+1/0) shallow, under 0.01 eV from the conduction-band bottom by a hydrogen-like model.", "At a charge of +1, it has 6 Pb at 3.19 Å, where Se had 6 Pb at 3.07 Å.", "In DD-RSH-CAM some of the charge is in a band at a charge of 0, so that state is left out.", "The defect's own relaxation in DD-RSH-CAM gained 0.00 eV at +1.", "These further numbers aren't settled. A state at a charge of 0 isn't counted, since some of the charge is in a band. If it is counted, then by DD-RSH-CAM's own states, at +1 and 0, (+1/0) lies 0.21 eV inside the conduction band. The energy of so spread an electron depends on the cell. At its one k-point, the perfect crystal's lowest empty level lies 0.36 eV above the conduction-band bottom, and the electron gains up to 0.10 eV by exchange with itself.", "A shallow level's depth isn't the hybrid's own, since the model takes the mass and permittivity that the study in r²SCAN used."]}, "run_times": ["HSE06 single point, with a search for lower states, in our DFT code (54 atoms): 526 s on 8 vCPUs (AMD EPYC).", "HSE06 relaxation, with a search for lower states, in our DFT code, 3 runs (54 atoms): 177 to 1,082 s each on 8 vCPUs (AMD EPYC, Intel Xeon).", "HSE06 band edges of the host in our DFT code (2 atoms): 6 s on 16 vCPUs (AMD EPYC).", "DD-RSH-CAM single point, with a search for lower states, in our DFT code (54 atoms): 968 s on 8 vCPUs (Intel Xeon).", "DD-RSH-CAM relaxation, with a search for lower states, in our DFT code, 3 runs (54 atoms): 617 to 1,289 s each on 8 vCPUs (Intel Xeon).", "DD-RSH-CAM band edges of the host in our DFT code (2 atoms): 7 s on 16 vCPUs (AMD EPYC).", "HSE06 single point of a reference in our DFT code, 2 runs (2 to 3 atoms): 5 to 19 s each on 8 vCPUs (AMD EPYC).", "r²SCAN+rVV10 single point, with a search for lower states, in our DFT code, 2 runs (54 atoms): 60 to 102 s each on 8 vCPUs (AMD EPYC, Intel Xeon).", "r²SCAN+rVV10 single point of a reference in our DFT code, 2 runs (2 to 3 atoms): 3 to 4 s each on 8 vCPUs (AMD EPYC)."]}